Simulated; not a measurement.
{"formula": "K2HF", "space_group": "R-3m", "property": "refractive index and optical absorption", "method": {"name": "r²SCAN by independent particles, moved to HSE06's gap, without excitons, local fields, phonons or spin–orbit coupling", "program": "dft", "known_error": "In our tests on 54 crystals with direct gaps over 1.2 eV, it missed the refractive index measured below the gap by 3% on average, while Abbe numbers were about a quarter too high, and absorption near the edge was often only half the measured."}, "notes": ["The onsets rest on HSE06's gap, which is too narrow in such halides, and leave out excitons, which lower a real edge and so take back part of that error. In our tests on five, that gap lay from 1.5 eV under the measured edge of absorption to 0.3 above it.", "Coordinates of k are in the reciprocal axes of the conventional cell.", "The remaining notes are on the crystal's structure and ground state.", "The gap in r²SCAN is typically 20 to 30% too narrow, by our tests."], "values": {"refractive_index_at_long_wavelengths": 1.49, "electronic_permittivity": 2.22, "refractive_index_at_589_nm": 1.51, "birefringence_at_long_wavelengths": 0.002, "birefringence_at_589_nm": 0.003, "abbe_number": 33, "onset_of_direct_absorption_at_1_per_μm_eV": 5.67, "onset_above_band_gap_eV": 0.94, "onset_of_direct_absorption_at_10_per_μm_eV": 5.88, "direct_absorption_at_589_nm_per_μm": 0, "efficiency_of_an_ideal_solar_cell_0.5_μm_thick_by_direct_absorption_percent": 0.0}, "structure": {"cell": {"a": 3.861, "c": 18.922}, "sites": [["K", "6c", 0, 0, 0.2459], ["H", "3a", 0, 0, 0], ["F", "3b", 0, 0, 0.5]], "relaxed_in": "r²SCAN", "starting_structure": "a calculated one from the Alexandria database"}, "ground_state": {"method": "r²SCAN", "program": "dft", "energy_above_hull_meV_per_atom": 5, "magnetic_order": "none"}, "notes_on_the_results": {"notes": ["Every transition is moved up by 0.79 eV, which makes the least direct gap 5.66 eV, as in HSE06. The band gap in HSE06 is 4.73 eV, and without phonons nothing is absorbed between the two.", "The transition across r²SCAN's least direct gap, at the zone-boundary point k = (0, 0, 1.5), is allowed: its Kane energy 2|p|²/m is 2.39 eV, as a mean over polarisations (0.00 across c and 7.2 along c).", "Some polarisation reaches 1 per μm at 5.66 eV, and at 5.85 eV all of them do, a spread of 0.18 eV. By axis, it is first reached at 5.85 eV across c and 5.66 eV along c.", "Up to 13 eV, the mean ε₂, smoothed by 0.1 eV, has 6 peaks, of which the lowest in energy and the most prominent are 3.6 at 6.4 eV, 1.7 at 7.7 eV, 1.4 at 9.5 eV and 1.8 at 10.3 eV."]}, "run_times": {"this_property": ["HSE06 single point with band energies (4 atoms, 64 k-points, bands at 3 k-points): 4 s on 16 vCPUs (Intel Xeon).", "r²SCAN single point with independent-particle optics (4 atoms, 196 k-points, 30 bands, k·p interpolation between the k-points): 11 s on 4 vCPUs (Intel Xeon).", "r²SCAN single point with independent-particle optics (4 atoms, 196 k-points, 1 k-point for the optics, 10 empty bands): 5 s on 4 vCPUs (Intel Xeon).", "Together these used 2.1 vCPU-minutes."]}}